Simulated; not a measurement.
{"formula": "Ta3Nb2Al", "space_group": "Cmmm", "property": "Bader charges", "method": {"name": "r²SCAN, with Bader's analysis of the density", "program": "our DFT code", "known_error": "In our tests on over 100 crystals, our DFT code's and VASP's mean charges of an element differed by 0.01 e in the median, and by about 0.3 e at most, in perchlorates, where our DFT code's match a calculation with all the electrons."}, "notes": ["Sites are numbered by element in the order of the structure's list, and are given only where an element's atoms differ by 0.05 e or more.", "A Bader charge is not an oxidation state: in a salt it's usually smaller, and in an alloy it also counts how the atoms share the space.", "Our own script averages the atoms' charges, and gives any maximum of the density on a bond between two like atoms of a non-metal or metalloid to those atoms.", "Electrons between the atoms, as in an electride, count as an atom's unless the density has a maximum there.", "The values leave out spin–orbit coupling."], "structure": {"cell": {"a": 4.51, "b": 13.579, "c": 3.453}, "sites": [["Ta", "2a", 0, 0, 0], ["Ta", "4i", 0, 0.3292, 0], ["Nb", "4j", 0, 0.1598, 0.5], ["Al", "2c", 0.5, 0, 0.5]], "relaxed_in": "r²SCAN", "starting_structure": "a calculated one from the Alexandria database"}, "values": {"mean_charges_e": {"Ta": -0.05, "Nb": 0.09, "Al": -0.02}, "charges_of_unlike_sites_e": {"Ta1": -0.13, "Ta2": -0.01}, "mean_basin_volumes_Å3": {"Ta": 19.0, "Nb": 16.9, "Al": 14.8}}, "ground_state": {"method": "r²SCAN", "program": "our DFT code", "energy_above_hull_meV_per_atom": 70, "magnetic_order": "none"}, "run_times": {"this_property": ["Our DFT code, r²SCAN single point with Bader charges (6 atoms, 864 k-points): 37 s on 4 vCPUs (AMD EPYC)."]}}